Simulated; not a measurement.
{"formula": "Ce2Ir7", "space_group": "R-3m", "property": "relaxed structure and formation energy", "method": {"name": "r²SCAN", "program": "our DFT code", "known_error": "On alloys and other crystals with few anions or none in our tests, it missed measured formation enthalpies by 0.05 eV per atom and volumes by 1.5% on average. Its competing phases and elements may have used any of our builds. Put on one zero, their energies agreed within 0.13 meV per atom in nine of ten, but about one magnetic run in fifty ended in another state."}, "notes": ["A learned potential took the relaxation's first steps, and DFT finished it. No distortion of lower symmetry was looked for, except any that an order of spins or orbitals brings, so the crystal may be unstable against one.", "The values with spin–orbit coupling rest on a further run, with no atom moved and the spins started along c. All the others leave it out. In our tests on six compounds, our DFT code and VASP differed by 0.01 eV per atom on average in the coupling's effect on the formation energy.", "The hull is built from a list of measured and predicted phases of these elements, in the same method. Most of those were relaxed by a learned potential and then loosely by DFT, which in a few left the potential's cell as it was.", "In our tests the cohesive energies of 22 transition metals missed by 0.4 eV per atom on average, and a compound carries its elements' errors in proportion.", "The states at the Fermi level are averaged over about 0.1 eV.", "A label such as Ce1 counts that element's sites, in the structure's order.", "The formation energy is relative to fcc Ce and fcc Ir.", "r²SCAN leaves the 4f electron of trivalent Ce at the Fermi level, which can make an insulator a metal. A partly filled 4f shell has several states in r²SCAN, and a calculation can end in one that is up to 0.1 eV per atom above the lowest."], "caution": "Some of these results are doubtful; see the notes after them.", "values": {"formation_energy_eV_per_atom": -0.577, "energy_above_hull_meV_per_atom": 9, "cohesive_energy_eV_per_atom": 7.0, "band_gap_eV": 0.0, "states_at_fermi_level_per_eV_per_atom": 0.9, "unenhanced_sommerfeld_coefficient_mJ_per_K2_per_mol_of_atoms": 2.13, "density_g_per_cm3": 16.99, "volume_Å3_per_atom": 17.66, "magnetic_order": "ferromagnetic", "kind_of_order_is_decided_in_this_method": false, "net_moment_μB_per_formula_unit": 0.23, "formation_energy_with_spin_orbit_eV_per_atom": -0.587, "band_gap_with_spin_orbit_eV": 0.0, "states_at_fermi_level_with_spin_orbit_per_eV_per_atom": 0.98, "dimensions_of_bonding": 3, "is_polar": false, "nearest_neighbours_Å": {"Ir–Ir": 2.63, "Ce–Ir": 3.01}, "neighbours": {"Ce1": "12 Ir (6 at 3.01, 3 at 3.15 and 3 at 3.39 Å) and 4 Ce (3 at 3.44 and 1 at 3.82 Å)", "Ce2": "18 Ir (6 at 3.06, 6 at 3.29 and 6 at 3.56 Å) and 2 Ce at 3.82 and 3.92 Å", "Ir1": "6 Ir at 2.71 Å and 6 Ce at 3.15 Å [icosahedron]", "Ir2 and Ir3": "9 Ir (6 at 2.64 to 2.67 and 3 at 3.05 Å) and 3 Ce at 3.06 Å", "Ir4": "8 Ir (4 at 2.64 and 4 at 2.67 Å) and 4 Ce at 3.29 Å [icosahedron]", "Ir5": "7 Ir at 2.63 to 2.71 Å and 5 Ce (2 at 3.01, 1 at 3.39 and 2 at 3.56 Å) [icosahedron]"}, "lowest_mixture_of_other_formulas": [{"formula": "CeIr3", "space_group": "P6_3/mmc", "share_of_atoms": 0.889, "formation_energy_eV_per_atom": -0.659, "structure_is_from": "the Materials Project"}, {"formula": "Ir", "share_of_atoms": 0.111}], "energy_above_that_mixture_meV_per_atom": 9}, "structure": {"cell": {"a": 5.282, "c": 39.457}, "sites": [["Ce", "6c", 0, 0, 0.3535], ["Ce", "6c", 0, 0, 0.4503], ["Ir", "3a", 0, 0, 0], ["Ir", "6c", 0, 0, 0.1111], ["Ir", "6c", 0, 0, 0.2221], ["Ir", "9d", 0.5, 0, 0.5], ["Ir", "18h", 0.166, 0.834, 0.7233]], "relaxed_in": "r²SCAN", "before_relaxation": {"source": "a calculated one from the Materials Project", "space_group": "R-3m", "cell": {"a": 5.326, "c": 39.614}, "sites": [["Ce", "6c", 0, 0, 0.3529], ["Ce", "6c", 0, 0, 0.4497], ["Ir", "3a", 0, 0, 0], ["Ir", "6c", 0, 0, 0.1109], ["Ir", "6c", 0, 0, 0.2222], ["Ir", "9d", 0.5, 0, 0.5], ["Ir", "18h", 0.1656, 0.8344, 0.7229]]}}, "notes_on_the_results": {"notes": ["Another state ties with parallel spins, which are shown by convention.", "Another structure of this formula, one built by analogy with a form of La₂Ir₇, in space group P6_3/mmc, lies 1 meV per atom below the crystal, which counts as a tie, and has nearly the same volume.", "The relaxed crystal is itself among the listed phases, one from the Materials Project, and the Materials Project or the COD lists a sample in its space group.", "The magnetic order is undecided, since the lowest states are too close to rank with confidence. DFT often gives a metal weak moments that the real one lacks, so this one's may not be real."]}, "run_times": {"relaxation_and_ground_state": ["Our DFT code, r²SCAN single point, 2 runs (18 atoms): 18 s (169 k-points, light settings) and 19 s (49 k-points, spin-polarised) on 4 vCPUs (AMD EPYC).", "Our DFT code, r²SCAN single point, 12 runs (spin-polarised): from 13 s (18 atoms, 169 k-points, light settings) to 81 s (36 atoms, 98 k-points, light settings) on 16 vCPUs (AMD EPYC), summing to 8.6 min.", "Our DFT code, r²SCAN relaxation (18 atoms, 121 k-points, spin-polarised, 5 steps): 20 s on 16 vCPUs (AMD EPYC).", "Our DFT code, r²SCAN single point with band energies (18 atoms, 392 k-points, bands at 88 k-points, spin-polarised): 44 s on 16 vCPUs (AMD EPYC).", "Our DFT code, r²SCAN single point with density of states (18 atoms, 100 k-points, 800-point k-mesh for the density of states, spin-polarised): 28 s on 16 vCPUs (AMD EPYC).", "Our DFT code, r²SCAN+SOC single point with density of states (18 atoms, 100 k-points, 800-point k-mesh for the density of states): 92 s on 16 vCPUs (AMD EPYC).", "Together these used 3.2 vCPU-hours."]}}